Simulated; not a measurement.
{"formula": "Ba3Sr2Au", "space_group": "Immm", "property": "Bader charges", "method": {"name": "r²SCAN, with Bader's analysis of the density", "program": "our DFT code", "known_error": "In our tests on over 100 crystals, our DFT code's and VASP's mean charges of an element differed by 0.01 e in the median, and by about 0.3 e at most, in perchlorates, where our DFT code's match a calculation with all the electrons."}, "notes": ["Sites are numbered by element in the order of the structure's list, and are given only where an element's atoms differ by 0.05 e or more.", "A Bader charge is not an oxidation state: in a salt it's usually smaller, and in an alloy it also counts how the atoms share the space.", "Our own script averages the atoms' charges, and gives any maximum of the density on a bond between two like atoms of a non-metal or metalloid to those atoms.", "The values leave out spin–orbit coupling."], "caution": "Some of these results are doubtful; see the notes after them.", "values": {"mean_charges_e": null}, "structure": {"cell": {"a": 4.566, "b": 6.455, "c": 22.724}, "sites": [["Ba", "2a", 0, 0, 0], ["Ba", "4i", 0, 0, 0.3975], ["Sr", "4i", 0, 0, 0.2045], ["Au", "2d", 0.5, 0, 0.5]], "relaxed_in": "r²SCAN", "starting_structure": "a calculated one from the Alexandria database"}, "ground_state": {"method": "r²SCAN", "program": "our DFT code", "energy_above_hull_meV_per_atom": 37, "magnetic_order": "ferromagnetic", "kind_of_order_is_decided_in_this_method": false}, "notes_on_the_results": {"notes": ["A run for this analysis departs from the ground state's: a moment differs by 0.33 μB. So one of the two isn't converged, or they are in different states. For that reason its figures, which follow, don't count as the crystal's values.", "Bader charges, in e, as each element's mean: Ba +0.80, Sr −0.34 and Au −1.71.", "Where an element's atoms differ, their charges by site are: Ba1 +0.71 and Ba2 +0.84.", "The atoms' regions have mean volumes, in Å³, of: Ba 46.3, Sr 73.8 and Au 48.6.", "The remaining notes are on the crystal's structure and ground state.", "The magnetic order is undecided, since a rougher run with opposed spins, which are slight within the atomic spheres, ended near or below parallel spins and wasn't followed up. DFT often gives a metal weak moments that the real one lacks, so this one's may not be real."]}, "run_times": {"this_property": ["Our DFT code, r²SCAN single point with Bader charges (6 atoms, 336 k-points, spin-polarised): 78 s on 16 vCPUs (Intel Xeon)."]}}